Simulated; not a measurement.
{"formula": "Ba3BiRh2O9", "space_group": "P-3m1", "property": "Bader charges", "method": {"name": "r²SCAN, with Bader's analysis of the density", "program": "our DFT code", "known_error": "In our tests on over 100 crystals, our DFT code's and VASP's mean charges of an element differed by 0.01 e in the median, and by about 0.3 e at most, in perchlorates, where our DFT code's match a calculation with all the electrons."}, "notes": ["Sites are numbered by element in the order of the structure's list, and are given only where an element's atoms differ by 0.05 e or more.", "A Bader charge is not an oxidation state: in a salt it's usually smaller, and in an alloy it also counts how the atoms share the space.", "Our own script averages the atoms' charges, and gives any maximum of the density on a bond between two like atoms of a non-metal or metalloid to those atoms.", "Electrons between the atoms, as in an electride, count as an atom's unless the density has a maximum there.", "The values leave out spin–orbit coupling.", "The remaining notes are on the crystal's structure and ground state.", "Without a U, r²SCAN can turn an insulating oxide or halide with moments into a metal.", "The magnetic orders were compared without spin–orbit coupling, which is strong on Rh, and can change which is lowest.", "r²SCAN can give a metal moments that are too large, or that the real one lacks, and can choose the wrong order."], "caution": "The crystal's structure or ground state is in some doubt; see the notes after the results.", "structure": {"cell": {"a": 5.854, "c": 7.206}, "sites": [["Ba", "1a", 0, 0, 0], ["Ba", "2d", "1/3", "2/3", 0.3252], ["Bi", "1b", 0, 0, 0.5], ["Rh", "2d", "1/3", "2/3", 0.8467], ["O", "3e", 0.5, 0, 0], ["O", "6i", 0.1779, 0.8221, 0.6835]], "relaxed_in": "r²SCAN", "starting_structure": "a calculated one from the Alexandria database"}, "values": {"mean_charges_e": {"Ba": 1.6, "Bi": 2.08, "Rh": 1.67, "O": -1.14}, "charges_of_unlike_sites_e": {"O1": -1.07, "O2": -1.17}, "mean_basin_volumes_Å3": {"Ba": 22.0, "Bi": 14.7, "Rh": 10.5, "O": 12.5}}, "ground_state": {"method": "r²SCAN", "program": "our DFT code", "energy_above_hull_meV_per_atom": 48, "magnetic_order": "ferromagnetic"}, "notes_on_the_results": {"notes": ["The remaining notes are on the crystal's structure and ground state.", "The Rh ions lie on a symmetry axis and, by a rough count from the net moment, may have their d level partly filled, and no run started from a Jahn–Teller distortion that alternates from ion to ion. So r²SCAN could have missed a gap that needs such a distortion, or an order of the orbitals or charges."]}, "run_times": {"this_property": ["Our DFT code, r²SCAN single point with Bader charges (15 atoms, 576 k-points, spin-polarised): 28 s on 16 vCPUs (AMD EPYC)."]}}